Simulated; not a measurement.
{"formula": "Na6MnSe4", "space_group": "P6_3mc", "property": "electronic permittivity and Born charges", "method": {"name": "HSE06 perturbation theory, with the ions held, on the structure from r²SCAN+rVV10, in its magnetic order and averaged over that order's domains", "program": "dft", "known_error": "In our tests of HSE06 on 15 magnetic insulators, beside four in which it gave no value or didn't finish, the electronic permittivity was typically 6% from the measured one, and no crystal's mean error was much over 10%, except in two compounds of Eu, whose values were 20 and 51% too high."}, "notes": ["The indices and the reflectance, at normal incidence, hold well below the gap and above the vibrations, and the polarisability is by Clausius and Mossotti's relation. A single permittivity is a mean over directions, and the single index and the reflectance follow from the mean electronic permittivity. The principal indices are listed lowest first, and the birefringence is their spread.", "Tensors have x along a and y in the plane of a and b, and a Born tensor is that of the atom at its site's listed position, with a row for each direction of the field. An element's sites are numbered in the structure's order.", "The structure's stability wasn't tested in HSE06.", "The remaining notes are on the crystal's structure and ground state.", "Without a U, the gap in r²SCAN+rVV10 of a compound with moments on an open d shell can be several times too narrow.", "r²SCAN+rVV10 can choose the wrong magnetic order, or give one to a crystal that really has none."], "caution": "Some of these results are doubtful; see the notes after them.", "structure": {"cell": {"a": 9.308, "c": 7.144}, "sites": [["Na", "6c", 0.1476, 0.8524, 0], ["Na", "6c", 0.4702, 0.5298, 0.3298], ["Mn", "2b", "1/3", "2/3", 0.7099], ["Se", "2b", "1/3", "2/3", 0.0635], ["Se", "6c", 0.1849, 0.8151, 0.6011]], "relaxed_in": "r²SCAN+rVV10", "starting_structure": "a measured one from the Crystallography Open Database"}, "values": {"electronic_permittivity": 3.97, "refractive_index": 1.99, "principal_refractive_indices": [1.983, 1.983, 2.013], "birefringence": 0.03, "reflectance_below_the_gap": 0.11, "electronic_polarisability_Å3_per_formula_unit": 31.8, "electronic_permittivity_tensor": [[3.93, 0, 0], [0, 3.93, 0], [0, 0, 4.05]], "born_charges_e": [{"site": "Na1", "mean": 1.05, "tensor": [[1.0, 0.15, -0.07], [0.15, 1.17, 0.04], [-0.14, 0.08, 0.98]]}, {"site": "Na2", "mean": 1.1, "tensor": [[1.19, -0.22, -0.16], [-0.22, 0.94, 0.1], [-0.05, 0.03, 1.18]]}, {"site": "Mn", "mean": 1.46, "tensor": [[1.4, 0, 0], [0, 1.4, 0], [0, 0, 1.6]]}, {"site": "Se1", "mean": -2.0, "tensor": [[-1.73, 0, 0], [0, -1.73, 0], [0, 0, -2.53]]}, {"site": "Se2", "mean": -1.97, "tensor": [[-2.09, 0.09, -0.22], [0.09, -1.98, 0.13], [-0.17, 0.1, -1.85]]}]}, "ground_state": {"method": "r²SCAN+rVV10", "program": "dft", "energy_above_hull_meV_per_atom": 0, "magnetic_order": "antiferromagnetic"}, "notes_on_the_results": {"notes": ["Those differ slightly, which adds to the error of any difference between the runs, and can by itself fail a check.", "The field's k-mesh was a little too coarse. So HSE06's response is corrected by half of the change that PBEsol+U shows from that mesh to a converged one, since HSE06's electronic permittivity changed by about that share in our tests. Uncorrected, the mean electronic permittivity is 3.88."]}, "run_times": {"this_property": ["HSE06 single point (44 atoms, 4 k-points, spin-polarised): 3.6 min on 16 vCPUs (Intel Xeon).", "HSE06 DFPT permittivity and Born charges with their ground state (44 atoms, 4 k-points, spin-polarised): 1.7 h on 32 vCPUs (Intel Xeon).", "PBEsol+U single point, 2 runs (44 atoms, spin-polarised): 21 s (16 k-points) and 65 s (45 k-points) on 16 vCPUs.", "PBEsol+U single point with band energies, 2 runs (44 atoms, 45 k-points, spin-polarised): 58 s (bands at 5 k-points) and 3.1 min (bands at 50 k-points) on 16 vCPUs (Intel Xeon).", "PBEsol+U DFPT permittivity and Born charges with their ground state (44 atoms, 4 k-points, spin-polarised): 14 min on 16 vCPUs (Intel Xeon).", "PBEsol+U DFPT permittivity and Born charges with their ground state (44 atoms, 3×3×3 k-mesh, further k-points of its own for the field's response, spin-polarised): 10 min on 16 vCPUs (Intel Xeon).", "Together these used 63 vCPU-hours."]}}